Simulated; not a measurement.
{"formula": "PdPt3Sb8", "space_group": "R-3", "property": "electric field gradients and quadrupole couplings", "method": {"name": "r²SCAN", "program": "our DFT code", "known_error": "These runs use's own PAW data, which differ from the ground state's."}, "notes": ["The gradients are for atoms at rest. Vzz is the tensor's principal value of largest size. A coupling is the size of eQVzz/h, for the isotope's tabulated quadrupole moment Q (Stone, IAEA, INDC(NDS)-0833, 2021). A site's number counts its element's sites in the structure's order.", "Spin–orbit coupling is left out, which can move the gradients at and beside Pt and Sb. In our tests it moved some heavy elements' by next to nothing, and Bi's in Bi₂Se₃ by over half.", "We haven't compared a gradient at Pt with measurement, so the known error doesn't cover it."], "caution": "Some of these results are doubtful; see the notes after them.", "values": {"sites": {"Pd": {"Vzz_1e21_V_per_m2": -2.99, "asymmetry": 0.0, "isotope": "105Pd", "quadrupole_coupling_size_MHz": 47.8, "highest_NQR_line_MHz": 14.3}, "Pt": {"Vzz_1e21_V_per_m2": -6.59, "asymmetry": 0.24, "Vzz_axis": "at 58° to its shortest bond (to Sb)"}, "Sb1": {"Vzz_1e21_V_per_m2": 5.94, "asymmetry": 0.0, "isotope": "121Sb", "quadrupole_coupling_size_MHz": 78.0, "highest_NQR_line_MHz": 23.4}, "Sb2": {"Vzz_1e21_V_per_m2": 6.31, "asymmetry": 0.13, "isotope": "121Sb", "quadrupole_coupling_size_MHz": 82.8, "highest_NQR_line_MHz": 24.8}}}, "structure": {"cell": {"a": 9.215, "c": 11.253}, "sites": [["Pd", "3a", 0, 0, 0], ["Pt", "9e", 0.5, 0, 0], ["Sb", "6c", 0, 0, 0.3753], ["Sb", "18f", 0.0003, 0.2506, 0.8754]], "relaxed_in": "r²SCAN", "starting_structure": "a guess, made by putting other elements into another crystal's structure, and relaxing or resizing it with learned potentials"}, "ground_state": {"method": "r²SCAN", "program": "our DFT code", "energy_above_hull_meV_per_atom": 1, "magnetic_order": "none"}, "notes_on_the_results": {"notes": ["By Löwdin's projections in our DFT code, Pt's d orbitals hold 8.95 electrons, and dxy + dx²−y² − (dxz + dyz)/2 − dz² is −0.09, with z along the axis of Vzz. These counts move charge from anions to cations, so they compare only between sites with like neighbours, and to about 0.03 electron. A positive imbalance makes Vzz more positive, but uneven p orbitals, which aren't counted, often outweigh it.", "The gradient at Pd and Pt is what is left of large parts that cancel. In our repeats of gradients over 0.3 × 10²¹ V/m² that passed our other checks, our DFT code's and VASP's sizes differed by over a quarter at 3 of 36 sites of Pd.", "At Pd, Sb1 and Sb2, a coarser mesh of k-points may change the gradient by up to a quarter, or by 0.04 × 10²¹ V/m² where it is small."]}, "run_times": {"this_property": ["Our DFT code, r²SCAN single point with electric field gradients (12 atoms, 686 k-points): 53 s on 4 vCPUs (Intel Xeon).", "Our DFT code, r²SCAN single point with electric field gradients on a coarser k-mesh as a check (12 atoms, 432 k-points): 1.8 min on 4 vCPUs (Intel Xeon).", "Our DFT code, r²SCAN single point (12 atoms, 432 k-points): 31 s on 16 vCPUs (Intel Xeon).", "Together these used 19 vCPU-minutes."]}}